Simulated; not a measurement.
{"formula": "Ca2MgZn5", "space_group": "Cmcm", "property": "electric field gradients and quadrupole couplings", "method": {"name": "r²SCAN", "program": "dft", "known_error": "In our tests on 74 crystals, 83 quadrupole couplings of various elements lay typically 10% from the measured ones, and within 25% four times in five, though small ones can be far off."}, "notes": ["The gradients are for atoms at rest. Vzz is the tensor's principal value of largest size. A coupling is the size of eQVzz/h, for the isotope's tabulated quadrupole moment Q (Stone, IAEA, INDC(NDS)-0833, 2021). A site's number counts its element's sites in the structure's order."], "caution": "Some of these results are doubtful; see the notes after them.", "structure": {"cell": {"a": 4.39, "b": 16.286, "c": 9.298}, "sites": [["Ca", "4a", 0, 0, 0], ["Ca", "4c", 0, 0.2046, 0.25], ["Mg", "4c", 0, 0.5581, 0.25], ["Zn", "4c", 0, 0.3921, 0.25], ["Zn", "8f", 0, 0.184, 0.6119], ["Zn", "8f", 0, 0.3423, 0.5136]], "relaxed_in": "r²SCAN", "starting_structure": "a calculated one from the Alexandria database"}, "values": {"sites": {"Ca1": {"Vzz_1e21_V_per_m2": -2.0, "asymmetry": 0.18, "isotope": "43Ca", "quadrupole_coupling_size_MHz": 1.98, "highest_NQR_line_MHz": 0.422}, "Ca2": {"Vzz_1e21_V_per_m2": 0.56, "asymmetry": 0.87, "isotope": "43Ca", "quadrupole_coupling_size_MHz": 0.555, "highest_NQR_line_MHz": 0.109}, "Mg": {"Vzz_1e21_V_per_m2": 1.62, "asymmetry": 0.36, "isotope": "25Mg", "quadrupole_coupling_size_MHz": 7.77, "highest_NQR_line_MHz": 2.27}, "Zn1": {"Vzz_1e21_V_per_m2": 2.0, "asymmetry": 0.79, "Vzz_axis": "along a", "isotope": "67Zn", "quadrupole_coupling_size_MHz": 5.91, "highest_NQR_line_MHz": 1.62}, "Zn2": {"Vzz_1e21_V_per_m2": 3.49, "asymmetry": 0.87, "Vzz_axis": "at 84° to its shortest bond (to Zn)", "isotope": "67Zn", "quadrupole_coupling_size_MHz": 10.3, "highest_NQR_line_MHz": 2.78}, "Zn3": {"Vzz_1e21_V_per_m2": 3.58, "asymmetry": 0.28, "Vzz_axis": "along b", "isotope": "67Zn", "quadrupole_coupling_size_MHz": 10.6, "highest_NQR_line_MHz": 3.12}}}, "ground_state": {"method": "r²SCAN", "program": "dft", "energy_above_hull_meV_per_atom": 88, "magnetic_order": "none"}, "notes_on_the_results": {"notes": ["At Ca1, Ca2 and Mg, a coarser mesh of k-points may change the gradient by up to a quarter, or by 0.04 × 10²¹ V/m² where it is small.", "Where the asymmetry is near 1, Vzz's sign and axis say little."]}, "run_times": {"this_property": ["r²SCAN single point with electric field gradients, 2 runs (16 atoms): 10 s (270 k-points) and 15 s (600 k-points) on 16 vCPUs (AMD EPYC)."]}}